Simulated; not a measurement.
{"formula": "Cd4BeSe5", "space_group": "I-4", "property": "point defect", "of": {"defect": "Se on Cd's site"}, "method": {"name": "r²SCAN+rVV10 supercell at one k-point, searched from several starting structures in PBEsol, corrected for its size, and set against HSE06's band edges", "program": "VASP 6.6.1, with our DFT code for the band edges and the permittivity, and pydefect 0.10.1 for the correction"}, "notes": ["Charges from +4 to −2 were calculated, in a supercell of 50 atoms whose images lie 11.0 Å apart. There, at one mean-value k-point, away from Γ, VASP relaxed 27 defect structures with PBEsol, and then, with r²SCAN+rVV10, the best at each charge that the defect held. A relaxation stops, often at its first step in the second functional, once it is predicted to gain under 4 meV more in the first or 8 meV in the second, and that gain is counted. One that runs out of steps may have up to 50 meV left. The size correction (after Kumagai and Oba) uses a static permittivity of 9.7 to 9.8 by axis.", "The remaining notes are on the crystal's structure and ground state.", "The gap in r²SCAN+rVV10 is typically 20 to 30% too narrow, by our tests."], "caution": "Some of these results are doubtful; see the notes after them.", "values": {"host_band_gap_eV": 1.97, "stable_charges": [2, 1, 0, -2], "further_charges_may_be_stable": true, "transition_levels": [{"charges": "+2/+1", "above_valence_band_eV": 0.15, "below_conduction_band_eV": 1.82}, {"charges": "+1/0", "above_valence_band_eV": 0.47, "below_conduction_band_eV": 1.51}, {"charges": "0/-2", "above_valence_band_eV": 1.61, "below_conduction_band_eV": 0.37}], "formation_energy_with_fermi_level_at_valence_band_top_eV": {"+2": 0.77, "+1": 0.93, "0": 1.39, "-1": 3.08, "-2": 4.61}, "formation_energy_with_fermi_level_in_mid_gap_eV": 1.39, "growth_for_these_energies": {"favours_the_defect": "most", "chemical_potentials_from_elements_at_0_K_eV": {"Se": 0.0, "Cd": -1.45}, "in_equilibrium_with": ["the phases into which the crystal would decompose, in its place", "elemental Se", "solid CdSe from the Materials Project"]}, "opposite_growth": {"chemical_potentials_from_elements_at_0_K_eV": {"Se": -1.45, "Cd": 0.0}, "in_equilibrium_with": ["the phases into which the crystal would decompose, in its place", "elemental Cd", "solid CdSe from the Materials Project"], "adds_to_formation_energy_eV": 2.91}, "unpaired_electrons": {"+2": 0, "+1": 1, "0": 0, "-2": 0}, "capture_of_a_carrier": {"charge_before": 1, "captures": "electron", "zero_phonon_line_eV": 1.51, "relaxation_energy_eV": 0.53, "mean_phonon_energy_meV": 22, "huang_rhys_factor": 24.2, "classical_barrier_to_nonradiative_capture_eV": 0.44, "emission_peak_if_radiative_eV": 0.97, "emission_width_at_300_K_eV": 0.4}}, "structure": {"cell": {"a": 9.291, "c": 5.929}, "sites": [["Cd", "8g", 0.1036, 0.2903, 0.4995], ["Be", "2a", 0, 0, 0], ["Se", "2c", 0, 0.5, 0.25], ["Se", "8g", 0.085, 0.8198, 0.7844]], "relaxed_in": "r²SCAN+rVV10", "starting_structure": "a calculated one, made by putting other elements into a structure from the Materials Project or the Crystallography Open Database and relaxing it with the learned potential PET-OMat"}, "ground_state": {"method": "r²SCAN+rVV10", "program": "our DFT code", "energy_above_hull_meV_per_atom": 15, "magnetic_order": "none"}, "notes_on_the_results": {"notes": ["Aligned by the mean electrostatic potential, HSE06's valence-band top lies 0.28 eV below r²SCAN+rVV10's, and its conduction-band bottom 0.22 eV above r²SCAN+rVV10's, whose gap is 1.47 eV with the supercell's settings. Unless it is said below, a deep level stays put while those edges move, so its depth changes by that edge's shift.", "The level (0/−2) takes more than one electron at once, but there the charge −1 lies 0.08 eV higher, so near that a negative U isn't shown.", "At a charge of +2, it has 4 Se at 2.48 to 2.72 Å, where Cd had 4 Se at 2.64 Å. At a charge of +1, with one unpaired electron and 72% of the atoms' spin on two Se, it has 3 Se at 2.51 to 2.68 Å, where Cd had 4 Se at 2.64 Å (of which 1 Se is now 3.14 Å away), and lies 0.5 Å off the site. At a charge of 0, it has 3 Se at 2.51 to 2.67 Å, where Cd had 4 Se at 2.64 Å (of which 1 Se is now 3.46 Å away), and lies 0.9 Å off the site. At a charge of −2, it has 1 Se at 2.43 Å and 2 Cd at 2.64 to 2.85 Å, where Cd had 4 Se at 2.64 Å (of which 3 Se are now 3.13 to 3.58 Å away), and lies 1.7 Å off the site, and one Se atom has moved 1.2 Å away from the defect's site.", "These energies put the crystal 15 meV per atom above its competing phases of other formulas, which is within the functional's error, so it is taken as level with them, which narrows the chemical potentials' range or fixes them.", "At a charge of +1 the defect can capture an electron from the conduction-band bottom, which frees 1.51 eV. The atoms then move, by 5.1 amu^½ Å in mass-weighted distance, and give 0.53 eV to phonons, so the emission peaks at 0.97 eV. Of that relaxation, 0.10 eV is the correction for the cell's size, mostly for the ions' polarisation beyond it. The motion and its forces are only those within the cell. By the forces that set off that motion, the phonons' mean energy is 22 meV, and so the Huang–Rhys factor is 24. That makes the band 0.26 eV wide at half its height in the cold, and 0.40 eV at 300 K. The two states' parabolas cross 0.44 eV up, which is the classical barrier to capture without light. Any error in HSE06's gap passes into these energies. Stiff modes rule the phonons' mean energy, so the Huang–Rhys factor is a lower bound. In our tests in GaN, this method's emission peaks were 0.15 to 0.9 eV too low.", "That near the valence-band top, and at so high a charge, (+2/+1) may not lie in the gap at all, given the error of the correction for the cell's size.", "The level (+2/+1) lies inside r²SCAN's own valence band, and would leave the gap if it moved with that edge to HSE06's. Only the nearest neighbours are listed, so longer bonds may be left out."], "on_the_method": {"known_error": "This sort of defect wasn't checked systematically, but donors' levels deeper than 0.1 eV were 0.4 eV from measured ones on average, and anion vacancies' 0.6 eV; formation energies were 0.5 eV off for Schottky and Frenkel pairs, nearly all in halides, and a like calculation of neutral oxygen vacancies was 0.8 eV off."}}, "run_times": {"this_property": ["Our DFT code, r²SCAN single point, 2 runs (10 atoms): 8 s (32 k-points) and 23 s (160 k-points) on 4 vCPUs (AMD EPYC).", "Our DFT code, r²SCAN single point with band energies, 2 runs (10 atoms, 32 k-points): 9 s (bands at 3 k-points) and 19 s (bands at 42 k-points) on 4 vCPUs (AMD EPYC).", "Our DFT code, HSE06 single point (10 atoms, 45 k-points): 55 s on 16 vCPUs (AMD EPYC).", "Our DFT code, r²SCAN single point with band energies (10 atoms, 5×5×5 k-mesh, bands at 4 k-points): 18 s on 4 vCPUs (AMD EPYC).", "Our DFT code, r²SCAN DFPT Γ-point phonons, permittivity and Born charges with their ground state (10 atoms, 81 k-points, 192-point k-mesh for the density and further k-points of its own for the field's response): 1.8 min on 16 vCPUs (AMD EPYC).", "pydefect, finite-size charge corrections, 26 runs: 1 to 4 s each on 4 vCPUs (AMD EPYC), summing to 63 s.", "Its runs, timed or not, include those on the perfect crystal, and any on an element, but not those behind its hull of competing phases."]}}